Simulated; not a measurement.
{"formula": "V6O7F5", "space_group": "P1", "property": "effective masses", "method": {"name": "r²SCAN+U without spin–orbit coupling or phonons, as the bare bands' conductivity masses, averaged over each edge's carriers at 300 K", "program": "The DFT code and BoltzTraP2 26.3.1"}, "notes": ["A carrier's mass is the harmonic mean over directions.", "The distance to the next band is the least at one k-point, among the states within 0.1 eV of the edge.", "A density-of-states mass is that of one band with both spins which would hold as many carriers.", "The moments are held in their order, which a real crystal may have lost at 300 K. Another order, even of nearly the same energy, can halve or double a heavy mass.", "These masses can depend strongly on the U, and with the same U two codes differed by a quarter in one of our tests. Real carriers in such a crystal may hop as small polarons, which are left out.", "Coordinates of k are in the reciprocal axes of the conventional cell.", "The remaining notes are on the crystal's structure and ground state.", "In our tests on oxides, the gap in r²SCAN with a U missed measured ones by 0.5 eV on average, and was about as often too wide as too narrow.", "r²SCAN+U can choose the wrong magnetic order, or give one to a crystal that really has none."], "caution": "Some of these results are doubtful; see the notes after them.", "structure": {"cell": {"a": 4.606, "b": 5.555, "c": 7.618, "alpha": 86, "beta": 89.38, "gamma": 89.14}, "sites": [["V", "1a", 0, 0, 0], ["V", "1a", 0.0125, 0.6447, 0.3278], ["V", "1a", 0.0542, 0.3204, 0.6691], ["V", "1a", 0.4595, 0.816, 0.6606], ["V", "1a", 0.5258, 0.1555, 0.3341], ["V", "1a", 0.5489, 0.4748, 0.9943], ["O", "1a", 0.2111, 0.3509, 0.4362], ["O", "1a", 0.2342, 0.0099, 0.7741], ["O", "1a", 0.3263, 0.848, 0.4384], ["O", "1a", 0.3289, 0.5261, 0.7664], ["O", "1a", 0.7134, 0.4455, 0.2274], ["O", "1a", 0.8268, 0.944, 0.2258], ["O", "1a", 0.8316, 0.2798, 0.8933], ["F", "1a", 0.2258, 0.6882, 0.0878], ["F", "1a", 0.321, 0.1884, 0.0985], ["F", "1a", 0.7271, 0.7806, 0.8865], ["F", "1a", 0.7241, 0.1099, 0.5721], ["F", "1a", 0.8141, 0.6227, 0.5717]], "relaxed_in": "r²SCAN+U (U = 1 eV on V)", "starting_structure": "a calculated one from the Materials Project"}, "values": {"electron_mass_mₑ": 5.0, "electron_masses_by_direction_mₑ": {"at 7° from [1−11]": 3.8, "at 28° from [1−1−1]": 5.0, "at 19° from [110]": 7.7}, "electron_density_of_states_mass_mₑ": 2.9, "effective_density_of_conduction_states_at_300_K_per_cm3": 1.2e+20, "conduction_bottom_at": "zone-boundary point k = (0.5, 0.5, 0.5)", "distance_to_the_next_conduction_band_of_its_spin_eV": 0.29, "distance_to_the_conduction_bottom_of_the_other_spin_eV": 1.27, "hole_mass_mₑ": 5.7, "hole_masses_by_direction_mₑ": {"at 6° from a": 4.3, "at 6° from c": 5.5, "at 6° from the normal to the ac plane": 8.9}, "hole_density_of_states_mass_mₑ": 3.5, "effective_density_of_valence_states_at_300_K_per_cm3": 1.6e+20, "valence_top_at": "Γ", "distance_to_the_next_valence_band_of_its_spin_eV": 0.12, "distance_to_the_valence_top_of_the_other_spin_eV": 2.16}, "ground_state": {"method": "r²SCAN+U", "program": "dft", "energy_above_hull_meV_per_atom": 34, "magnetic_order": "ferromagnetic"}, "notes_on_the_results": {"notes": ["The gap of these bands, 0.46 eV, is well under HSE06's, 1.70, but HSE06 can overstate the gaps of such compounds, so either may be the nearer.", "The real crystal may be a metal, without these band edges.", "The remaining notes are on the crystal's structure and ground state.", "Another structure of this formula, one from the Materials Project in space group Pm, lies 8 meV per atom below the crystal."], "on_the_method": {"known_error": "We have no test on magnets or on bands as narrow as its electrons' and holes', whose masses depend strongly on the functional and the U, and whose real carriers often hop as small polarons."}}, "run_times": {"this_property": ["r²SCAN+U single point with band energies, 4 runs (18 atoms, 256 k-points, spin-polarised): from 33 s (bands at 146 k-points) to 2.5 min (bands at 320 k-points) on 16 vCPUs, summing to 5.6 min.", "BoltzTraP2, band interpolation and Boltzmann transport (18 atoms, 6 bands, 404 irreducible k-points): 6 s on 4 vCPUs (Intel Xeon).", "Together these used 89 vCPU-minutes."]}}